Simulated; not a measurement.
{"formula": "CsMoH2Br8", "space_group": "P-1", "property": "refractive index and optical absorption", "method": {"name": "r²SCAN+U+rVV10 by independent particles, moved to HSE06's gap, without excitons, local fields, phonons or spin–orbit coupling", "program": "dft", "known_error": "We have no test on magnets, and in our tests on 54 other crystals with direct gaps over 1.2 eV, it missed the refractive index measured below the gap by 3% on average."}, "notes": ["The onsets share the error of HSE06's gap. In our one test on a magnet of a 4d or 5d metal HSE06's gap was about 2 eV wider than the measured one, and in 44 magnetic insulators of 3d metals it missed by 0.7 eV on average.", "The remaining notes are on the crystal's structure and ground state.", "r²SCAN+U+rVV10 can choose the wrong magnetic order, or give one to a crystal that really has none."], "caution": "Some of these results are doubtful; see the notes after them.", "values": {"refractive_index_at_long_wavelengths": 2.39, "electronic_permittivity": 5.72, "refractive_index_at_589_nm": 1.95, "refractive_index_at_589_nm_by_polarisation": {"at 16° from b": 1.69, "at 26° from a": 1.82, "at 18° from c": 2.36}, "birefringence_at_long_wavelengths": 0.236, "birefringence_at_589_nm": 0.667, "abbe_number": null, "onset_of_direct_absorption_at_1_per_μm_eV": 1.2, "onset_above_band_gap_eV": 0.08, "onset_of_direct_absorption_at_10_per_μm_eV": 1.33, "direct_absorption_at_589_nm_per_μm": 19, "efficiency_of_an_ideal_solar_cell_0.5_μm_thick_by_direct_absorption_percent": 30.2}, "structure": {"cell": {"a": 6.601, "b": 6.48, "c": 9.234, "alpha": 91.67, "beta": 61.31, "gamma": 81.49}, "sites": [["Cs", "1a", 0, 0, 0], ["Mo", "1b", 0, 0, 0.5], ["H", "2i", 0.5383, 0.628, 0.2861], ["Br", "2i", 0.005, 0.316, 0.6561], ["Br", "2i", 0.3083, 0.1068, 0.2364], ["Br", "2i", 0.3175, 0.7889, 0.5457], ["Br", "2i", 0.332, 0.446, 0.8912]], "relaxed_in": "r²SCAN+U+rVV10 (U = 2.7 eV on Mo)", "starting_structure": "a calculated one from the Alexandria database"}, "ground_state": {"method": "r²SCAN+U+rVV10", "program": "dft", "energy_above_hull_meV_per_atom": 66, "magnetic_order": "ferromagnetic", "kind_of_order_is_decided_in_this_method": false}, "notes_on_the_results": {"notes": ["Every transition is moved up by 0.70 eV, which makes the least direct gap 1.19 eV, as in HSE06. The band gap in HSE06 is 1.12 eV, and without phonons nothing is absorbed between the two.", "The transition across r²SCAN+U+rVV10's least direct gap, at Γ, is weak: its Kane energy 2|p|²/m is 0.46 eV, as a mean over polarisations. That is summed over the 2 transitions within about 0.03 eV of the lowest. The first transition at that point whose mean Kane energy is 1 eV or more lies 2.93 eV higher.", "Some polarisation reaches 1 per μm at 1.19 eV, and at 1.34 eV all of them do, a spread of 0.15 eV. The first polarisation lies at 14° from a and the last at 40° from c, 89° apart.", "Up to 8 eV, the mean ε₂, smoothed by 0.1 eV, has peaks of 4.9 at 1.6 eV, 1.8 at 3.7 eV, 2.9 at 5.1 eV and 3.2 at 6.6 eV.", "Light of 589 nm lies above the direct gap, so the index there is the real part of a complex one, which we haven't tested and which can change fast with the wavelength. The mean index doesn't rise from 656 nm to 486, where it is 2.08 and 1.72, so it has no Abbe number.", "Sunlight (AM1.5G) offers 43.8 mA/cm² above the band gap of 1.12 eV, of which a film 500 nm thick on a mirror, with no reflection at its front, absorbs 39.8 by direct transitions. With only the radiative loss of a perfect absorber with that gap, a film's efficiency would be 30.2%. That is as uncertain as the absorption near the edge.", "The shift exceeds the gap that it corrects, so the strength of the absorption near the edge is uncertain. Where that absorption is strong, the index is uncertain too, even at long wavelengths. In a magnet one shift for all transitions is crude, and those within an ion's own shell, which colour many such crystals, are missing.", "The remaining notes are on the crystal's structure and ground state.", "The crystal's relaxation moved far from the starting structure.", "The crystal's strongest bonds, judged by their lengths, formed layers before its relaxation, and now form a three-dimensional network.", "The magnetic order is undecided, since the lowest states are too close to rank with confidence.", "The gap depends on the order: in r²SCAN+U+rVV10 and on the same k-points, another state, with opposed spins and no net moment, has a gap that is 0.07 eV wider.", "The gap in r²SCAN+U+rVV10 may be too narrow, but a U on Mo or W can also open a gap in a crystal that is really a metal."]}, "run_times": {"this_property": ["HSE06 single point with band energies (12 atoms, 36 k-points, bands at 9 k-points, spin-polarised): 27 s on 16 vCPUs (AMD EPYC).", "r²SCAN+U+rVV10 single point with independent-particle optics (12 atoms, 120 k-points, 107 bands, k·p interpolation between the k-points, spin-polarised): 45 s on 16 vCPUs (AMD EPYC).", "r²SCAN+U+rVV10 single point with independent-particle optics (12 atoms, 120 k-points, 1 k-point for the optics, 21 empty bands, spin-polarised): 79 s on 16 vCPUs (Intel Xeon).", "Together these used 40 vCPU-minutes."]}}